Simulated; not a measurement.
{"formula": "La2PtCu5", "space_group": "Cmcm", "property": "relaxed structure and formation energy", "method": {"name": "r²SCAN", "program": "dft", "known_error": "On alloys and other crystals with few anions or none in our tests, it missed measured formation enthalpies by 0.05 eV per atom and volumes by 1.5% on average. Its competing phases and elements may have used any of our builds. Put on one zero, their energies agreed within 0.13 meV per atom in nine of ten, but about one magnetic run in fifty ended in another state."}, "notes": ["A learned potential took the relaxation's first steps, and DFT finished it. No distortion of lower symmetry was looked for, except any that an order of spins or orbitals brings, so the crystal may be unstable against one.", "The values with spin–orbit coupling rest on a further run, with no atom moved. All the others leave it out.", "The hull is built from a list of measured and predicted phases of these elements, in the same method. Most of those were relaxed by a learned potential and then loosely by DFT, which in a few left the potential's cell as it was.", "In our tests the cohesive energies of 22 transition metals missed by 0.4 eV per atom on average, and a compound carries its elements' errors in proportion.", "The states at the Fermi level are averaged over about 0.1 eV.", "A label such as La1 counts that element's sites, in the structure's order.", "The formation energy is relative to double hcp La, fcc Pt and fcc Cu.", "Our list of phases has no other structure of this formula, so none was compared."], "structure": {"cell": {"a": 4.165, "b": 15.731, "c": 8.978}, "sites": [["La", "4a", 0, 0, 0], ["La", "4c", 0, 0.2017, 0.25], ["Pt", "4c", 0, 0.5611, 0.25], ["Cu", "4c", 0, 0.3955, 0.25], ["Cu", "8f", 0, 0.1771, 0.6173], ["Cu", "8f", 0, 0.3378, 0.5119]], "relaxed_in": "r²SCAN", "before_relaxation": {"source": "a calculated one from the Alexandria database", "space_group": "Cmcm", "cell": {"a": 4.196, "b": 15.889, "c": 9.023}, "sites": [["La", "4a", 0, 0, 0], ["La", "4c", 0, 0.202, 0.25], ["Pt", "4c", 0, 0.5604, 0.25], ["Cu", "4c", 0, 0.3964, 0.25], ["Cu", "8f", 0, 0.1788, 0.616], ["Cu", "8f", 0, 0.3399, 0.5142]]}}, "values": {"formation_energy_eV_per_atom": -0.363, "energy_above_hull_meV_per_atom": 59, "cohesive_energy_eV_per_atom": 4.49, "band_gap_eV": 0.0, "states_at_fermi_level_per_eV_per_atom": 0.5, "unenhanced_sommerfeld_coefficient_mJ_per_K2_per_mol_of_atoms": 1.17, "density_g_per_cm3": 8.93, "volume_Å3_per_atom": 18.38, "magnetic_order": "none", "formation_energy_with_spin_orbit_eV_per_atom": -0.355, "band_gap_with_spin_orbit_eV": 0.0, "states_at_fermi_level_with_spin_orbit_per_eV_per_atom": 0.49, "dimensions_of_bonding": 3, "is_polar": false, "nearest_neighbours_Å": {"Cu–Cu": 2.38, "Pt–Cu": 2.6, "La–Cu": 2.98, "La–Pt": 3.04}, "neighbours": {"La1": "10 Cu (2 at 2.98, 4 at 3.30 and 4 at 3.48 Å), 4 Pt at 3.21 Å and 2 La at 3.89 Å", "La2": "2 Pt at 3.04 Å, 13 Cu at 3.05 to 3.32 Å and 2 La at 3.89 Å", "Pt": "3 Cu (1 at 2.60 and 2 at 2.67 Å) and 6 La (2 at 3.04 and 4 at 3.21 Å)", "Cu1": "6 Cu (2 at 2.52 and 4 at 2.66 Å), 1 Pt at 2.60 Å and 5 La (1 at 3.05 and 4 at 3.48 Å)", "Cu2": "6 Cu at 2.38 to 2.70 Å and 4 La (1 at 2.98, 2 at 3.06 and 1 at 3.32 Å)", "Cu3": "4 Cu (2 at 2.40, 1 at 2.52 and 1 at 2.70 Å), 1 Pt at 2.67 Å and 5 La (2 at 3.05, 1 at 3.18 and 2 at 3.30 Å)"}, "lowest_mixture_of_other_formulas": [{"formula": "LaCu5", "space_group": "P6/mmm", "share_of_atoms": 0.75, "formation_energy_eV_per_atom": -0.137, "structure_is_from": "the Materials Project"}, {"formula": "LaPt", "space_group": "Cmcm", "share_of_atoms": 0.25, "formation_energy_eV_per_atom": -1.273, "structure_is_from": "the Materials Project"}], "energy_above_that_mixture_meV_per_atom": 59}, "notes_on_the_results": {"notes": ["No lower state came from starting with parallel or opposed spins."]}, "run_times": {"relaxation_and_ground_state": ["The learned potential PET-MAD, first guess at the structure, which DFT may not use (16 atoms): 13 s on 4 vCPUs (AMD EPYC).", "r²SCAN single point, 3 runs (16 atoms): from 26 s (120 k-points, light settings) to 35 s (40 k-points, spin-polarised) on 4 vCPUs (Intel Xeon), summing to 90 s.", "r²SCAN single point, 9 runs: from 9 s (16 atoms, 120 k-points, spin-polarised, light settings) to 52 s (32 atoms, 72 k-points, spin-polarised, light settings) on 16 vCPUs (Intel Xeon), summing to 4.2 min.", "r²SCAN relaxation, 2 runs (16 atoms): 25 s (144 k-points, 5 steps) and 31 s (288 k-points, 4 steps) on 16 vCPUs (Intel Xeon).", "r²SCAN single point with band energies (16 atoms, 192 k-points, bands at 168 k-points): 63 s on 16 vCPUs (Intel Xeon).", "r²SCAN single point with density of states (16 atoms, 80 k-points, 640-point k-mesh for the density of states): 29 s on 16 vCPUs (Intel Xeon).", "r²SCAN+SOC single point with density of states (16 atoms, 80 k-points, 640-point k-mesh for the density of states): 2.0 min on 16 vCPUs (Intel Xeon).", "Together these used 2.4 vCPU-hours."]}}